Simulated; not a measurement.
{"formula": "PdS2O6F2", "space_group": "P-3", "property": "Bader charges", "method": {"name": "r²SCAN+rVV10, with Bader's analysis of the density", "program": "our DFT code", "known_error": "In our tests on over 100 crystals, our DFT code's and VASP's mean charges of an element differed by 0.01 e in the median, and by about 0.3 e at most, in perchlorates, where our DFT code's match a calculation with all the electrons."}, "notes": ["A Bader charge is not an oxidation state: in a salt it's usually smaller, and in an alloy it also counts how the atoms share the space.", "Our own script averages the atoms' charges, and gives any maximum of the density on a bond between two like atoms of a non-metal or metalloid to those atoms.", "The remaining notes are on the crystal's structure and ground state.", "Without a U, the gap in r²SCAN+rVV10 of a compound with moments on an open d shell can be several times too narrow.", "r²SCAN+rVV10 can choose the wrong magnetic order, or give one to a crystal that really has none."], "caution": "The crystal's structure or ground state is in some doubt; see the notes after the results.", "values": {"mean_charges_e": {"Pd": 1.31, "S": 4.08, "O": -1.34, "F": -0.72}, "mean_basin_volumes_Å3": {"Pd": 14.3, "S": 3.7, "O": 15.1, "F": 14.8}}, "structure": {"cell": {"a": 4.985, "c": 6.909}, "sites": [["Pd", "1a", 0, 0, 0], ["S", "2d", "1/3", "2/3", 0.238], ["O", "6g", 0.0536, 0.3806, 0.189], ["F", "2d", "1/3", "2/3", 0.4635]], "relaxed_in": "r²SCAN+rVV10", "starting_structure": "a calculated one from the Alexandria database"}, "ground_state": {"method": "r²SCAN+rVV10", "program": "our DFT code", "energy_above_hull_meV_per_atom": 0, "magnetic_order": "ferromagnetic", "kind_of_order_is_decided_in_this_method": false}, "notes_on_the_results": {"notes": ["The basins leave out 5% of the cell, where the density is under 0.001 electrons per bohr³.", "The remaining notes are on the crystal's structure and ground state.", "The magnetic order is undecided, since the lowest states are too close to rank with confidence."]}, "run_times": {"this_property": ["Our DFT code, r²SCAN+rVV10 single point with Bader charges (11 atoms, 288 k-points, spin-polarised): 20 s on 16 vCPUs (AMD EPYC)."]}}